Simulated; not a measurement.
{"formula": "Ga2GeTe", "space_group": "I-42d", "property": "Seebeck coefficient against doping and temperature", "of": {"carriers": "holes"}, "method": {"name": "Boltzmann equation at a constant relaxation time, on r²SCAN's bands with spin–orbit coupling and without rVV10", "program": "The DFT code and BoltzTraP2 26.3.1", "known_error": "In our tests on 18 doped crystals with gaps under 1 eV in r²SCAN, it missed 76 measured coefficients by 24 μV/K in the median, and nine in ten by under 100."}, "notes": ["BoltzTraP2 interpolated the bands from 214 k-points that symmetry leaves distinct, and misses further points near the edges by about 2 meV.", "Each mass is that of one parabolic band with as many holes and the same conductivity or Seebeck coefficient. Those are of the holes alone, and count the undoped crystal's own among them.", "The values without an axis are for grains of all orientations side by side.", "While one sign of carrier conducts, the coefficient depends on how the relaxation time changes with energy, and not on its length. The second set of values has scattering in proportion to the density of states, which in doped crystals missed measurements by more, nearly always falling short, and sometimes had the wrong sign.", "Doping only moves the Fermi level in the static crystal's bands, which is crude at 10²¹ per cm³. Phonon drag and polarons are left out, and whether the crystal can be so doped or so heated isn't calculated.", "The remaining notes are on the crystal's structure and ground state.", "Without spin–orbit coupling, a narrow gap in r²SCAN+rVV10 of a compound of Sb, Te, Hg or Tl can be too wide as well as too narrow.", "With spin–orbit coupling a gap in r²SCAN+rVV10 is usually too narrow, so it needn't be nearer the real one than the gap without."], "caution": "Some of these results are doubtful; see the notes after them.", "structure": {"cell": {"a": 5.934, "c": 11.879}, "sites": [["Ga", "8d", 0.2056, 0.25, 0.125], ["Ge", "4a", 0, 0, 0], ["Te", "4b", 0, 0, 0.5]], "relaxed_in": "r²SCAN+rVV10", "starting_structure": "a calculated one from the Alexandria database"}, "values": {"net_doping_per_cm3": [1e+18, 1e+19, 1e+20, 1e+21], "seebeck_coefficient_microvolt_per_K": {"300 K": [380, 213, 87, 35], "600 K": [516, 326, 161, 67], "900 K": [226, 394, 220, 95]}, "seebeck_coefficient_with_scattering_by_density_of_states_microvolt_per_K": {"300 K": [237, 100, 41, 15], "600 K": [371, 210, 84, 26], "900 K": [-267, 241, 126, 39]}, "seebeck_coefficient_by_axis_microvolt_per_K": {"a": {"300 K": [372, 209, 88, 35], "600 K": [515, 325, 162, 67], "900 K": [227, 393, 220, 95]}, "c": {"300 K": [401, 221, 86, 34], "600 K": [520, 328, 160, 67], "900 K": [222, 394, 219, 96]}}, "conductivity_over_relaxation_time_1e18_per_ohm_m_s": {"300 K": [0.083, 0.76, 6.8, 55], "600 K": [0.071, 0.69, 6.5, 55], "900 K": [0.1, 0.65, 6.2, 54]}, "conductivity_over_relaxation_time_by_axis_1e18_per_ohm_m_s": {"a": {"300 K": [0.089, 0.79, 7.0, 57], "600 K": [0.073, 0.72, 6.7, 57], "900 K": [0.11, 0.67, 6.4, 56]}, "c": {"300 K": [0.071, 0.69, 6.4, 51], "600 K": [0.065, 0.65, 6.1, 51], "900 K": [0.097, 0.61, 5.8, 50]}}, "undoped_seebeck_coefficient_microvolt_per_K": {"600 K": -406, "900 K": -288}, "undoped_seebeck_coefficient_with_scattering_by_density_of_states_microvolt_per_K": {"600 K": -524, "900 K": -352}, "undoped_seebeck_coefficient_by_axis_microvolt_per_K": {"a": {"600 K": -403, "900 K": -286}, "c": {"600 K": -412, "900 K": -291}}, "undoped_conductivity_over_relaxation_time_1e18_per_ohm_m_s": {"600 K": 0.0058, "900 K": 0.11}, "undoped_conductivity_over_relaxation_time_by_axis_1e18_per_ohm_m_s": {"a": {"600 K": 0.0059, "900 K": 0.11}, "c": {"600 K": 0.0054, "900 K": 0.1}}, "undoped_carriers_of_each_sign_per_cm3": {"600 K": 1.7e+16, "900 K": 4.2e+17}, "fermi_level_below_the_valence_band_top_eV": {"300 K": [-0.03, 0.04, 0.15, 0.45], "600 K": [-0.15, -0.03, 0.13, 0.44], "900 K": [-0.29, -0.12, 0.09, 0.42]}, "conductivity_mass_in_electron_masses": {"300 K": [0.34, 0.37, 0.42, 0.51], "600 K": [0.4, 0.41, 0.43, 0.51], "900 K": [0.43, 0.44, 0.45, 0.52]}, "seebeck_mass_in_electron_masses": {"300 K": [0.41, 0.5, 0.66, 1.2], "600 K": [0.61, 0.63, 0.73, 1.1], "900 K": [0.74, 0.75, 0.82, 1.1]}, "highest_power_factor_over_relaxation_time_1e10_W_per_m_K2_s": {"300 K": 6.7, "600 K": 24, "900 K": 49}, "doping_at_that_power_factor_per_cm3": {"300 K": 1e+21, "600 K": 1e+21, "900 K": 1e+21}, "seebeck_coefficient_at_that_power_factor_microvolt_per_K": {"300 K": 35, "600 K": 67, "900 K": 95}, "with_a_coefficient_of_at_least_100_microvolt_per_K": {"highest_power_factor_over_relaxation_time_1e10_W_per_m_K2_s": {"300 K": 5.1, "600 K": 21, "900 K": 49}, "doping_at_that_power_factor_per_cm3": {"300 K": 7e+19, "600 K": 4e+20, "900 K": 9e+20}, "seebeck_coefficient_at_that_power_factor_microvolt_per_K": {"300 K": 101, "600 K": 100, "900 K": 100}}, "gap_of_these_bands_eV": 0.62}, "ground_state": {"method": "r²SCAN+rVV10", "program": "dft", "energy_above_hull_meV_per_atom": 0, "magnetic_order": "none"}, "notes_on_the_results": {"notes": ["The undoped crystal's own electrons and holes change the coefficient by 10 μV/K or more up to 10¹⁸ per cm³ at 900 K, and the second set's often at heavier doping and lower temperature too. Those values hang on the gap, and on giving electrons and holes the same relaxation time. r²SCAN usually makes a gap too narrow. HSE06 gives these bands a gap of 1.00 eV.", "The bands have a gap of 0.62 eV, against a gap of 0.79 eV without spin–orbit coupling.", "Within 0.3 eV of their top, the valence bands have maxima at Γ (one valley) and at Γ (one valley, 0.07 eV lower).", "The undoped values hang on the gap, and the coefficient above all on the assumption that electrons and holes have the same relaxation time. At 600 K they hold only for a perfect crystal, since a real one's defects can outnumber so few carriers. At 300 K the gap is too wide for the sums to give them.", "The highest power factor is sought among the dopings of 10¹⁷ to 10²¹ per cm³ that give the coefficient the carriers' own sign, and leave the Fermi level within 0.5 eV of the gap. At 300, 600 and 900 K it is still rising at one of those limits. At 300, 600 and 900 K its coefficient is under 100 μV/K in size, so the carriers' own conduction of heat would leave a poor thermoelectric."]}, "run_times": {"this_property": ["r²SCAN single point, 2 runs (8 atoms): 12 s (75 k-points) and 16 s (200 k-points) on 4 vCPUs (Intel Xeon).", "r²SCAN single point with band energies, 2 runs (8 atoms, 147 k-points): 22 s (bands at 70 k-points) and 23 s (bands at 3 k-points) on 4 vCPUs (Intel Xeon).", "r²SCAN+SOC single point with band energies, 4 runs (8 atoms, 5×5×5 k-mesh): from 16 s (bands at 22 k-points) to 43 s (bands at 108 k-points) on 16 vCPUs (AMD EPYC), summing to 1.9 min.", "BoltzTraP2, band interpolation and Boltzmann transport (8 atoms, 18 bands, 214 irreducible k-points): 13 s on 4 vCPUs (AMD EPYC).", "BoltzTraP2, band interpolation and search for valleys (8 atoms, 18 bands, 214 irreducible k-points): 11 s on 4 vCPUs (AMD EPYC).", "Together these used 37 vCPU-minutes."]}}